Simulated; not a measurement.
{"formula": "RbFeMo2O8", "space_group": "P-3m1", "property": "the electronic and static permittivities, Born charges and optical vibrations at Γ", "method": {"name": "the dielectric response, starting from the crystal as relaxed in r²SCAN+D4", "program": "our DFT code", "run_in": "r²SCAN+D4, with HSE06's ε∞", "as_run": ["Our DFT code calculated the vibrations at Γ and the Born charges in r²SCAN+D4, from the forces and the Berry phases with atoms moved, for the relaxed crystal, in its magnetic order and averaged over that order's domains. Perturbation theory here doesn't take that functional with spin, so the electronic permittivity is HSE06's, on the same structure. In our tests HSE06's electronic permittivity was 5% below the measured one in MnO, and 7 to 25% below PBEsol+U's in four oxides."], "by_quantity": ["birefringence: HSE06, on the structure from r²SCAN+D4, of the electrons alone, at long wavelengths; in size", "electronic permittivity: HSE06, on the structure from r²SCAN+D4", "refractive index: HSE06, on the structure from r²SCAN+D4, of the electrons alone, at long wavelengths"], "in_general": "Perturbation theory gives the electronic permittivity and, except in most magnets, the Born charges. Where it can't take the ground state's functional, another stands in. Harmonic vibrations give the ions' part. Against measurements, r²SCAN's electronic permittivity was typically 5% off (HSE06's 2%), at worst 31% high or 66% low, and the top frequency 3%. Across 120 crystals, r²SCAN's static permittivity was typically 4% off below 20, and 21% above. Our DFT code gives the electrons' response and force constants. A repeat uses VASP. Our own scripts take slopes where runs give only forces or Berry phases, impose symmetry and sum rules, find the modes, and apply Gonze and Lee's formulas."}, "notes": ["Our DFT code calculated the vibrations at Γ and the Born charges in r²SCAN+D4, from the forces and the Berry phases with atoms moved, for the relaxed crystal, in its magnetic order and averaged over that order's domains. Perturbation theory here doesn't take that functional with spin, so the electronic permittivity is HSE06's, on the same structure. In our tests HSE06's electronic permittivity was 5% below the measured one in MnO, and 7 to 25% below PBEsol+U's in four oxides."], "caution": "Some of these results are doubtful; see the notes after them.", "structure": {"cell": {"a": 5.689, "c": 7.369}, "sites": [["Rb", "1a", 0, 0, 0], ["Fe", "1b", 0, 0, 0.5], ["Mo", "2d", "1/3", "2/3", 0.2646], ["O", "2d", "1/3", "2/3", 0.0309], ["O", "6i", 0.1619, 0.8381, 0.3401]], "relaxed_in": "r²SCAN+D4", "starting_structure": "a calculated one from the Materials Project"}, "values": {"electronic_permittivity": "3.28 (in HSE06, on the structure from r²SCAN+D4)", "static_permittivity": null, "refractive_index": "1.81 (in HSE06, on the structure from r²SCAN+D4)", "birefringence": "0.104 (in HSE06, on the structure from r²SCAN+D4)", "lowest_optical_vibration_at_Γ_in_cm⁻¹": "-40 (in r²SCAN+D4)", "highest_vibration_at_Γ_without_the_longitudinal_shift_in_cm⁻¹": "978 (in r²SCAN+D4)", "highest_vibration_at_Γ_with_the_longitudinal_shift_in_cm⁻¹": 978}, "notes_on_the_results": {"notes": ["Electronic permittivity ε∞, with the ions held: 3.40 in the plane of a and b and 3.03 along c, with a mean of 3.28. Well below the gap and above the vibrations, the mean gives a refractive index of 1.810, and the birefringence is 0.104, with the lower index for a field along c.", "Born charges in e, as means over directions: Rb +1.28, Fe +5.42 (principal values +4.24, +6.01 and +6.01), Mo +4.42 (principal values +3.77, +4.74 and +4.74), O1 −1.34 (principal values −2.71, −0.65 and −0.65), O2 −2.14 (principal values −4.78, −0.83 and −0.82).", "The static permittivity is too unsure to count as a result. A vibration at Γ is imaginary, at 40i cm⁻¹, so in r²SCAN+D4 the crystal would distort, unless zero-point motion or heat holds it. The ions' response holds only at a minimum. Moving the atoms along the vibration at 40i cm⁻¹ would lower the space group to P-3. As calculated, the static permittivity would be 10.8 in the plane of a and b and 5.65 along c, with a mean of 9.09.", "Optical vibrations at Γ, without the longitudinal shift, run from 40i to 978 cm⁻¹, and number 33. The lowest one's kinetic energy is 100% O, and the highest one's 100% O. With the field that a long polar wave brings, the polar vibrations reach 971 cm⁻¹ at most, so the highest frequency is still the 978 of one that isn't polar.", "By site, the lowest vibration's kinetic energy is 100% O2.", "For comparison, the crystal was relaxed again and calculated wholly in PBEsol, with a U of 3.5 eV on Fe and 4.38 eV on Mo, without dispersion forces. Its volume there is 2.0% larger. That gives a mean electronic permittivity of 3.72 and a static one of 9.65, with the lowest vibration at 16 cm⁻¹."], "on_the_method": {"caveats": ["The static permittivity is too unsure to count as a result. A vibration at Γ is imaginary, at 40i cm⁻¹, so in r²SCAN+D4 the crystal would distort, unless zero-point motion or heat holds it."]}}, "run_times": {"this_calculation": ["Our DFT code, r²SCAN+D4 finite-difference Γ-point phonons with their ground state (24 atoms, 45 k-points, spin-polarised): 23 min on 16 vCPUs (AMD EPYC).", "Our DFT code, r²SCAN+D4 single point with Berry-phase polarisation, 23 runs (24 atoms, 5×5×5 k-mesh, spin-polarised): 1.8 to 6.5 min each on 16 vCPUs, summing to 76 min.", "Our DFT code, HSE06 single point (24 atoms, 12 k-points, spin-polarised): 57 s on 16 vCPUs (Intel Xeon).", "Our DFT code, HSE06 DFPT permittivity and Born charges with their ground state (24 atoms, 12 k-points, spin-polarised): 15 min on 32 vCPUs (Intel Xeon).", "Our DFT code, PBEsol+U single point (24 atoms, 24 k-points, spin-polarised): 12 s on 4 vCPUs (AMD EPYC).", "Our DFT code, PBEsol+U single point (24 atoms, 108 k-points, spin-polarised): 10 s on 16 vCPUs (AMD EPYC).", "Our DFT code, PBEsol+U relaxation (24 atoms, 24 k-points, spin-polarised, 7 steps): 9 s on 16 vCPUs (AMD EPYC).", "Our DFT code, PBEsol+U single point with band energies, 2 runs (24 atoms, 108 k-points, spin-polarised): 15 s (bands at 75 k-points) and 16 s (bands at 41 k-points) on 16 vCPUs.", "Our DFT code, PBEsol+U DFPT Γ-point phonons, permittivity and Born charges with their ground state (24 atoms, 45 k-points, 96-point k-mesh for the field's response in a reduced basis, spin-polarised): 27 min on 16 vCPUs (AMD EPYC).", "Together these used 42 vCPU-hours."]}}